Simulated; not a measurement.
{"fragment": "AlH3(N(CH3)3)", "formula": "AlC3H12N", "covered_by": "CH2CHCH2*, 3 in the cell, or 3.0 a nm²", "face": "RhAl(110)", "about": "Part of a network of reactions for the thermal atomic layer deposition of RhAl on itself. The slab was cut from the crystal at rev-vdW-DF2's lattice (a = 2.990 Å), and is 6.4 Å thick, with its lowest 50% of atoms held and Al and Rh outermost. In rev-vdW-DF2 it had the lowest surface energy of 8 endings of 5 low-index faces that aren't polar, each in its smallest cell, at chemical potentials midway between those of the film's equilibria with its two neighbouring solids. In rev-vdW-DF2's tests of this slab with Cl, CO and an adatom, a finer k-mesh than the energies' moved an energy of adsorption by up to 0.04 eV (2.3%), a wider cell (where the site was the same) by 0.009 eV (0.5%), and more held layers by 0.06 eV (3.7%), where the percentages are of those energies' mean size.", "method": "Plane-wave PAW DFT in our DFT code. rev-vdW-DF2 made the structures and vibrations, from starts that learned potentials proposed, and r²SCAN+rVV10, optB88-vdW and RPBE are single points on those structures. optB88-vdW is close kin to rev-vdW-DF2, so their agreement shows little. RPBE has no dispersion, so it binds large fragments too weakly, to the slab and to each other. A star marks what is adsorbed. Energies are electronic, with no zero-point energy unless they say so. PET-MAD ran with D3 dispersion. The slab is Al32Rh32, with its lowest 32 atoms held, in a cell of 1.01 nm² by 25 Å, with a dipole correction. Its k-mesh is 2×2 shifted for structures and 3×3 for energies, which are extrapolated from a Gaussian smearing of 0.2 eV. Each energy had a search for lower electronic states. rev-vdW-DF2's also tested for a magnet, and the other methods have spin only where it found one. In a bond or a structure the slab's atoms are marked (s) and the layer's (l), and z is from the slab's highest atom under the layer alone. Atoms count as bonded within 1.22 times the sum of their covalent radii plus 0.1 Å, and hollows of different stacking aren't told apart. Wavenumbers are with the slab held still, so by the reduced mass the stretch of a bond to one of its atoms is too low, by up to about half where that atom is much the lighter. The layer is held still too, so the stretch of a heavy atom's bond to one of its light atoms can be several times too low. The layer's copies are spectators, and whatever the equation names is added to them. Every structure has that same count, which stay whole on the slab but are arranged anew, and its energy is taken against the layer alone, as its own search arranged it, which needn't be the lowest way. What is added can squeeze the spectators into the rest of a small cell, which can cost more than on a wide face at this coverage. Only a metal atom that is added, bare or in a complex, may bond to spectators, and not if one of its ligands is their like. Any other bond to one counts as another species, and so as another step. Whether such a layer would form, or last at a process's temperature, isn't tested here.", "the_layer_alone_in_rev-vdW-DF2": {"copies_by_their_bonds": {"C to 1 Rh (×3)": 3}}, "known_errors": ["Against 9 binding energies of H, O and small molecules on Ru, Rh and Ir, derived from measurements, the mean absolute error was 0.33 eV (29% of the mean size) in rev-vdW-DF2, 0.49 (43%) in r²SCAN+rVV10, 0.33 (29%) in optB88-vdW and 0.29 (25%) in RPBE. In rev-vdW-DF2, all of them were too strong. RPBE's error is mostly that of NH₃ and two alkanes, which it binds too weakly or not at all. In rev-vdW-DF2, 7 differences between them of over 0.2 eV (0.61 on average) were 25% off, and 100% had the right sign. So rev-vdW-DF2 missed our pass mark (0.2 eV and 25%, with differences under 50% off and 85% right in sign). Trends between faces are barely tested. No measured case had a halogen, a precursor or a large ligand, or was on Mo or a compound.", "In all 26 whole reactions that were checked against tabulated enthalpies (of metal halides, carbonyls and RuO₄), all four methods put the way from the gaseous precursor to the film too far uphill, by a mean 1.6 to 1.9 eV a molecule (47% to 57% of the mean size). Their spread doesn't show this error, and how it's shared among the steps is unknown.", "That check is of clean faces. Among spectators only two values were checked, water's binding among O on Ru and CO's barrier to burning among O on Rh (with 0.44 of a layer, against the measured 0.5), and the mean absolute error was 0.18 eV (20% of the mean size) in rev-vdW-DF2, 0.33 (37%) in r²SCAN+rVV10, 0.18 (21%) in optB88-vdW and 0.27 (30%) in RPBE. These are too few for a pass.", "A lower arrangement may exist. A fragment that is no step's reactant has seldom had such a start.", "Of 161 random states and tops on covered faces, a search twice as long from another seed found one lower by over 0.1 eV for 29 (18%), by 1.12 eV at most, and only a higher one for 25. It found one for 1 of the 2 that had none.", "In 14 random cases with no spin in the narrower cells, VASP's r²SCAN+rVV10 gave the saddles' heights over their two ends within 0.008 eV of this program's on average (1.0% of their mean size), and 0.04 eV at worst."], "search": "The learned potential PET-MAD relaxed 56 starts, and then 32 changes to the lowest. The starts brought the free molecule down onto the layer or into a hole in it, or took its poses from the clean face, so a lower form may lie behind a barrier. Some were set aside, as it broke up (3 starts). Another learned potential relaxed the lowest again. DFT relaxed 4 of the proposed structures.", "reaction": "AlH3(N(CH3)3)(g) → AlH3(N(CH3)3)*", "its_energy_eV": {"covered": {"rev-vdW-DF2": -2.32, "r²SCAN+rVV10": -2.76, "optB88-vdW": -2.23, "RPBE": -1.01, "range": "1.75 eV, 84% of their mean size (0.53 eV without RPBE)", "signs": "agree"}, "clean": {"rev-vdW-DF2": -3.18, "r²SCAN+rVV10": -3.62, "optB88-vdW": -3.03, "RPBE": -2.24}}, "rise_from_the_clean_face_eV": {"rev-vdW-DF2": 0.86, "r²SCAN+rVV10": 0.86, "optB88-vdW": 0.8, "RPBE": 1.23, "range": "0.43 eV, 46% of their mean size (0.06 eV without RPBE)", "signs": "agree"}, "entrance": "PET-MAD pressed the molecule through the layer onto the slab and lifted it off in several ways, and DFT relaxed only the highest point of the lowest one or two, with the height of its centre held and springs that keep its bonds from stretching far, which can raise it. A point whose layer then moved by over 0.8 Å is passed over, so the easiest way in may be lower. It lay 3.1 Å from the slab, and at -0.57 eV against the free molecule in rev-vdW-DF2. So no clear barrier over the gas was seen, but the potential may hide one further in. The layer moved by up to 0.4 Å in that relaxation, so a point further in may lie higher.", "in_rev-vdW-DF2": {"bonded": "Al to 1 Al and 2 Rh; H to 1 Rh (×2)", "bonded_on_the_clean_face": "Al to 1 Al and 2 Rh; H to 1 Rh (×2)", "bonds_to_the_slab_Å": {"Al1–Rh(s)": [2.5, 2.53], "Al1–Al(s)": [2.72], "H16–Rh(s)": [1.73], "H17–Rh(s)": [1.69]}, "own_bonds_Å": {"Al1–N6": 2.09, "C2–N6": 1.49, "N6–C7": 1.48, "N6–C11": 1.48, "Al1–H15": 1.63, "Al1–H16": 1.8, "Al1–H17": 1.84}, "bader_charge_e": 0.48, "bader_charges_e": {"Al1": 2.16, "C2": 0.28, "N6": -1.11, "C7": 0.29, "C11": 0.29}, "work_function_eV": {"the_layer_alone": 3.93, "with_it": 2.5}, "wavenumbers_cm-1": "44 69 85 120 159 161 234 258 265 284 299 306 352 377 412 429 496 600 709 810 959 982 990 1036 1056 1082 1084 1210 1228 1232 1384 1387 1420 1424 1430 1434 1441 1449 1452 1463 1595 1726 2921 2922 2928 3006 3006 3019 3040 3050 3068", "to_the_nearest_spectators_Å": ["H8–H(l) 2.06", "H15–H(l) 2.06", "H16–H(l) 2.23"], "structure_Å": "Al1 0.00 0.00 1.95; C2 0.51 1.14 4.56; H3 -0.54 1.44 4.51; H4 0.85 1.08 5.61; H5 1.12 1.88 4.02; N6 0.67 -0.19 3.91; C7 2.09 -0.60 4.02; H8 2.71 0.17 3.54; H9 2.24 -1.56 3.51; H10 2.39 -0.70 5.08; C11 -0.19 -1.18 4.60; H12 -1.24 -0.90 4.47; H13 0.06 -1.21 5.68; H14 -0.02 -2.18 4.17; H15 -1.34 0.76 2.48; H16 -0.27 -1.76 1.68; H17 1.48 1.06 1.66; Al(s) -1.41 1.00 -0.15; Rh(s) 1.24 0.93 -0.01; Rh(s) -0.44 -1.52 -0.03; H(l) 4.19 -0.79 2.47; H(l) -1.79 2.77 2.48; H(l) -1.51 -3.39 2.54"}, "doubts": ["Some of these results are doubtful; see the notes after them."], "notes_on_the_results": {"doubts": ["On PET-MAD 16 of 112 starts of AlH3(N(CH3)3)* on the clean face broke up, so it may split as it lands. Its state is only the lowest that stayed whole."]}, "run_times": ["a search for a fragment's layers with the learned potential PET-MAD (144 atoms): 6,071 s on 16 vCPUs (AMD EPYC).", "anneals by molecular dynamics, and relaxations with a learned potential, and not DFT (88 atoms): 100 s on one shared H100.", "relaxations with a learned potential, and not DFT, 2 runs (88 to 105 atoms): 2 to 3 s each on one shared H100.", "rev-vdW-DF2 relaxation of a slab in our DFT code, 9 runs (88 to 105 atoms): 70 to 283 s each on 16 vCPUs (AMD EPYC, Intel Xeon).", "rev-vdW-DF2 single point on a slab in our DFT code, with a search for lower electronic states, 6 runs (88 to 105 atoms): 27 to 318 s each on 16 vCPUs (AMD EPYC, Intel Xeon).", "a search for a fragment's poses with the learned potential PET-MAD (81 atoms): 670 s on 16 vCPUs (AMD EPYC).", "a search for a fragment's poses among spectators with the learned potential PET-MAD (105 atoms): 1,049 s on 16 vCPUs (AMD EPYC).", "r²SCAN+rVV10 single point on a slab in our DFT code, with a search for lower electronic states, 4 runs (88 to 105 atoms): 108 to 242 s each on 16 vCPUs (AMD EPYC, Intel Xeon).", "optB88-vdW single point on a slab in our DFT code, with a search for lower electronic states, 4 runs (88 to 105 atoms): 39 to 86 s each on 16 vCPUs (AMD EPYC, Intel Xeon).", "RPBE single point on a slab in our DFT code, with a search for lower electronic states, 4 runs (88 to 105 atoms): 25 to 95 s each on 16 vCPUs (AMD EPYC, Intel Xeon).", "rev-vdW-DF2 force constants of an adsorbate by finite differences in our DFT code, 3 runs (105 atoms): 390 to 609 s each on 16 vCPUs (Intel Xeon).", "rev-vdW-DF2 relaxation with a molecule's height held in our DFT code, with the learned potential PET-MAD choosing the steps, 2 runs (105 atoms): 128 to 364 s each on 16 vCPUs (Intel Xeon)."]}